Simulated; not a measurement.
{"formula": "Cr3B4", "space_group": "Immm", "property": "relaxed structure and ground state", "method": {"name": "r²SCAN0", "program": "dft", "in_general": "The crystal is relaxed with density functional theory in a plane-wave PAW code, using r²SCAN0, a hybrid of r²SCAN with a quarter of exact exchange, with spin. DFT starts from a learned potential's guess (PET-MAD or PET-OMat) where that lies near the starting structure, and from the starting structure too where the guess goes far. A few collinear magnetic orders are tried wherever a moment survives, and the relaxation keeps the starting symmetry unless such an order lowers it. All this is at 0 K, for perfectly ordered crystals, without zero-point energy, spin–orbit coupling, a Hubbard U or long-range dispersion forces. Here r²SCAN relaxes each crystal first and searches its magnetic orders. r²SCAN0 then relaxes it again on a coarser k-mesh, and its energy is corrected to the usual mesh by the change that r²SCAN shows between the two. In HSE06, where we tested it, that leaves an error of about 2 meV per atom in an insulator, and up to 20 in a metal. Where both functionals give a crystal no moments and a gap of over 0.15 eV, and r²SCAN shows that the coarser mesh displaces its structure, that is corrected in the same way.", "caveats": ["In a magnetic alloy or element, r²SCAN0 has several states of the d orbitals, and one of lower symmetry may lie below this one. In our tests in HSE06 one did in four of eight such metals, by 0.04 to 0.21 eV per atom. Opposed spins can themselves lower the symmetry and reach such a state, so the difference between the two orders may be off by as much."]}, "notes": ["In a magnetic alloy or element, r²SCAN0 has several states of the d orbitals, and one of lower symmetry may lie below this one. In our tests in HSE06 one did in four of eight such metals, by 0.04 to 0.21 eV per atom. Opposed spins can themselves lower the symmetry and reach such a state, so the difference between the two orders may be off by as much.", "r²SCAN0 began from r²SCAN's result, and ran on a coarser k-mesh. Its energy is corrected to the usual mesh by the change that r²SCAN shows between the two, which in a metal leaves it uncertain by 5 to 20 meV per atom."], "values": {"volume_Å3_per_atom": 8.69, "density_g_per_cm3": 5.44, "formation_energy_eV_per_atom": -0.155, "band_gap_eV": 0.0, "magnetic_order": "antiferromagnetic", "net_spin_moment_μB_per_formula_unit": 0.0, "largest_atomic_spin_moment_μB": 2.7}, "structure": {"cell": {"a": 2.945, "b": 3.165, "c": 13.049}, "sites": [["Cr", "2a", 0, 0, 0], ["Cr", "4j", 0.5, 0, 0.1855], ["B", "4i", 0, 0, 0.4345], ["B", "4j", 0.5, 0, 0.364]], "relaxed_in": "r²SCAN0", "starting_structure": "a measured one from the Crystallography Open Database", "before_relaxation": {"space_group": "Immm", "cell": {"a": 2.952, "b": 2.986, "c": 13.02}, "sites": [["Cr", "2a", 0, 0, 0], ["Cr", "4j", 0.5, 0, 0.1861], ["B", "4i", 0, 0, 0.4351], ["B", "4j", 0.5, 0, 0.3607]]}}, "measured": ["Measured at an unlisted temperature: a = 2.952 Å, b = 2.986 Å and c = 13.020 Å (Acta Chemica Scandinavica, 1961; COD 1511725). The relaxed volume is 6.0% larger. In the measured cell, the relaxed fractional coordinates put every atom within 0.05 Å of its measured place."], "notes_on_the_results": {"notes": ["Relaxed Cr₃B₄: space group Immm, 7 atoms in the primitive cell, 8.69 Å³ per atom, 5.44 g/cm³", "Neighbours: Cr1 has 12 B (8 at 2.32 and 4 at 2.38 Å) and 6 Cr (4 at 2.83 and 2 at 2.95 Å). Cr2 has 7 B (2 at 2.23, 4 at 2.26 and 1 at 2.33 Å) and 8 Cr (4 at 2.74, 2 at 2.83 and 2 at 2.95 Å). B1 has 3 B (1 at 1.71 and 2 at 1.74 Å) and 6 Cr (2 at 2.23 and 4 at 2.32 Å). B2 has 2 B at 1.74 Å (116° apart) and 7 Cr (4 at 2.26, 1 at 2.33 and 2 at 2.38 Å).", "Formation energy: −0.155 eV per atom, from antiferromagnetic bcc Cr (space group Im-3m) and α-rhombohedral B (space group R-3m).", "Magnetism: antiferromagnetic, with no net moment. Spins are opposed in half of the Cr2–Cr2 pairs at 2.74 Å and in half of the Cr1–Cr2 pairs at 2.83 Å. The spins form (101) layers 0.9 to 1.1 Å apart, three up and three down. The moments within atomic spheres, whose radii are about 0.4 of each atom's shortest bond and so grow with it, are Cr1 ±1.62, Cr2 ±2.69, B1 ±0.06, B2 ±0.08 μB. r²SCAN searched the magnetic orders from 24 collinear starts, and its best with opposed spins was then relaxed in r²SCAN0, as were parallel spins. In r²SCAN0 it lies 347 meV per Cr below them, give or take 47 on these k-meshes. In r²SCAN itself, the best order with opposed spins lies 28 meV per Cr below parallel spins.", "This state strains the crystal by up to 0.6% and shifts atoms by up to 0.03 Å, which is averaged out in the structure above.", "r²SCAN had relaxed the crystal to 8.20 Å³ per atom.", "Band gap (r²SCAN0): none, so it is a metal."]}, "run_times": {"this_calculation": ["r²SCAN single point, 18 runs: from 5 s (7 atoms, 576 k-points, light settings) to 28 s (7 atoms, 512 k-points, spin-polarised, light settings) on 4 vCPUs, summing to 3.0 min.", "r²SCAN single point, 11 runs (spin-polarised): from 4 s (14 atoms, 288 k-points, light settings) to 21 s (14 atoms, 756 k-points) on 16 vCPUs, summing to 92 s.", "r²SCAN single point (14 atoms, 756 k-points, spin-polarised): 3 s on one H100 GPU.", "r²SCAN relaxation, 4 runs (spin-polarised): from 6 s (7 atoms, 675 k-points, 7 steps) to 12 s (14 atoms, 288 k-points, 9 steps) on 16 vCPUs (AMD EPYC), summing to 33 s.", "r²SCAN relaxation, 2 runs (14 atoms, 405 k-points, spin-polarised): 4 s (7 steps) and 6 s (14 steps) on one H100 GPU.", "r²SCAN relaxation (7 atoms, 675 k-points, 7 steps): 15 s on 4 vCPUs (Intel Xeon).", "r²SCAN single point, 4 runs (spin-polarised, light settings): from 18 s to 99 s (both of those: 7 atoms, 576 k-points) on 4 vCPUs, summing to 3.9 min.", "r²SCAN single point, 2 runs (14 atoms, 288 k-points, spin-polarised, light settings): 10 to 54 s each on 16 vCPUs.", "r²SCAN relaxation (7 atoms, 576 k-points, spin-polarised, 11 steps): 7.1 min on 4 vCPUs (Intel Xeon 6975P-C).", "r²SCAN0 single point, 6 runs (spin-polarised): from 1.7 min (7 atoms, 200 k-points) to 20 min (14 atoms, 100 k-points) on 16 vCPUs, summing to 35 min.", "r²SCAN0 relaxation, 2 runs (spin-polarised): 3.4 min (7 atoms, 200 k-points, 5 steps) and 34 min (14 atoms, 100 k-points, 7 steps) on 16 vCPUs.", "Together these used 21 vCPU-hours and 14 s of an H100."]}}